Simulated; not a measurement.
{"material": "Na₀.₅Ag₀.₅TaO₃/NaTaO₃ on NaTaO₃(001)", "family": "junctions of perovskite oxides", "design": {"substrate": "NaTaO3", "face": "001", "first": "Na0.5Ag0.5TaO3", "second": "NaTaO3"}, "junction": "Na₀.₅Ag₀.₅TaO₃/NaTaO₃ on NaTaO₃(001)", "structure": "perovskite", "substrate": "NaTaO₃", "face": "(001)", "method": {"program": "dft", "version": "0.2.0 for most permittivities and relaxations of superlattices", "settings": "PAW at 520 eV. Each layer is relaxed in r²SCAN as a strained bulk crystal. Its band edges are those of a dielectric-dependent hybrid, which is PBE0 with its share of exact exchange set once to the inverse of the layer's electronic permittivity in r²SCAN. r²SCAN adds the shifts from a finer k-mesh and from spin–orbit coupling. The potentials at the atoms of an r²SCAN superlattice line up the two layers, whose middles are held while the interfaces relax, and the barriers are the mean of its two interfaces'."}, "check_against_measurements": {"summary": "The barrier for holes was compared with five measured junctions (Schafranek et al., 2011; Treske et al., 2015; Baniecki et al., 2017; Kim et al., 2019; Hoffmann et al., 2026), which are too few for a verdict. Two of the five are photoemission values that their authors think 0.3 and 0.4 eV too small, and two more junctions were left out since laboratories disagree. Its mean error was 0.58 eV in a value, more than the measured values' mean size of 0.34 eV, and 0.43 eV in a change between two junctions, which beats predicting no change (0.73 eV) only through one of the five. Two barriers calculated as 1.1 eV were measured as 0.16 and 0.30 eV, and one calculated as −0.54 eV as 0.15 eV. HSE06, which hadn't been chosen beforehand, did better on the same five, with 0.37 eV in a value and 0.16 eV in a change. The barrier for electrons did worse than predicting no change, with a mean error of 1.2 eV on six junctions, whose values were derived from valence offsets and gaps, or from tunnelling fits that their authors call underestimates (Kim et al., 2017 and 2019; Cho et al., 2021). Alloys and the gaps are unchecked.", "properties": {"barrier for holes": {"bar": "missed, with too few cases, an error in a change of 0.43 eV, against a bar of 0.35 and 0.73 for predicting no change, and an error in a value of 0.58 eV, against a bar of 0.17", "least_change_taken_as_resolved": "0.75 eV"}}, "failed": {"barrier for electrons": "an error in a change of 0.83 eV, against a bar of 0.13 and 0.27 for predicting no change"}}, "warnings": "An alloy is one small ordered cell, the interfaces are undoped, and the atoms don't vibrate. Whether a layer could be grown, or would relax its strain, separate or take another structure, is untested. Each bulk layer keeps a centre of inversion, so a ferroelectric is calculated unpolarised. The superlattice's free planes can polarise. In five junctions with a titanate, barring their moves in the plane changed the r²SCAN line-up by up to 0.05 eV. Relaxed in the DFT code's r²SCAN, eleven alloys' lattice constants lay from 0.1% below to 0.8% above the interpolated ones, so an alloy's strains can be out by that much. Two B cations in equal amounts are in rock-salt order, whose gap may be far from a random alloy's. The layers share an AO plane at one interface and a BO₂ plane at the other, and the barriers are the mean of the two. Those planes leave no charge even where the cations' valences differ, so any electron gas is left out.", "definitions": "The barrier for electrons is the second layer's conduction edge less the first's, and that for holes is the first's valence edge less the second's. Of the four methods, the last is the result, and the only one that the check against measurements speaks of. The substrate only sets the lattice in the plane. Strain is positive under tension, against a lattice that in an alloy is interpolated linearly between calculated ones.", "barriers_from_the_first_layer_into_the_second_eV": {"r²SCAN": {"electrons": 0.106, "holes": 0.79}, "HSE06": {"electrons": 0.106, "holes": 0.673}, "dielectric-dependent hybrid": {"electrons": 0.171, "holes": 0.843}, "that hybrid with spin–orbit coupling": {"electrons": 0.136, "holes": 0.932}}, "calculated_alignment": "straddling (type I)", "layers": [{"material": "Na₀.₅Ag₀.₅TaO₃", "is_an_ordered_model_of_an_alloy": true, "strains_along_the_cell_vectors_in_the_plane_percent": [-0.58, -0.58], "principal_strains_in_the_plane_percent": [-0.58, -0.58], "strain_along_the_growth_percent": 0.64, "mean_bonds_A": {"Ta–O": 1.982}, "mean_B_O_B_angles_degrees": {"in the plane": 157.7, "across the plane": 162.1}, "electronic_permittivity_r2scan": 5.36, "share_of_exact_exchange": 0.187, "orbitals_of_the_edges_r2scan": {"valence": {"O 2p": 0.424, "Ag 4d": 0.574}, "conduction": {"Ta 5d": 0.999}}, "gap_eV": {"r²SCAN": 2.304, "HSE06": 3.401, "dielectric-dependent hybrid": 3.571, "that hybrid with spin–orbit coupling": 3.413}, "structure_before_relaxing_A": {"symbols": ["O", "O", "O", "O", "O", "O", "O", "O", "O", "O", "O", "O", "Ta", "Ta", "Ta", "Ta", "Na", "Ag", "Na", "Ag"], "cell": [[5.49, 0.0, 0.0], [0.0, 5.49, 0.0], [0.0, 0.0, 7.837282]], "positions": [[1.23525, 1.50975, -0.195914], [3.98025, 1.23525, 0.195914], [1.50975, 4.25475, -0.195914], [4.25475, 3.98025, 0.195914], [0.274525, 0.0, 1.95932], [2.470475, 2.745, 1.95932], [1.23525, 1.50975, 4.114555], [3.98025, 1.23525, 3.722727], [1.50975, 4.25475, 4.114555], [4.25475, 3.98025, 3.722727], [-0.274525, 0.0, 5.877961], [3.019525, 2.745, 5.877961], [0.0, 0.0, 0.0], [2.745, 2.745, 0.0], [0.0, 0.0, 3.918641], [2.745, 2.745, 3.918641], [2.745, 0.0, 1.95932], [0.0, 2.745, 1.95932], [2.745, 0.0, 5.877961], [0.0, 2.745, 5.877961]]}, "structure_after_relaxing_A": {"symbols": ["O", "O", "O", "O", "O", "O", "O", "O", "O", "O", "O", "O", "Ta", "Ta", "Ta", "Ta", "Na", "Ag", "Na", "Ag"], "cell": [[5.49, 0.0, 0.0], [0.0, 5.49, 0.0], [0.0, 0.0, 7.859922]], "positions": [[1.179635, 1.565324, 7.542372], [3.872888, 1.12791, 0.004078], [1.617112, 4.36209, 7.855844], [4.310365, 3.924676, 0.31755], [0.192915, 0.243491, 1.964981], [2.497017, 2.559264, 1.964981], [1.179635, 1.565324, 4.247511], [3.872888, 1.12791, 3.925883], [1.617112, 4.36209, 3.934039], [4.310365, 3.924676, 3.612411], [5.297085, -0.243491, 5.894942], [2.992983, 2.930736, 5.894942], [0.0, 0.0, 0.0], [2.745, 2.745, 0.0], [0.0, 0.0, 3.929961], [2.745, 2.745, 3.929961], [2.76645, -0.023793, 1.964981], [0.040771, 2.702515, 1.964981], [2.72355, 0.023793, 5.894942], [-0.040771, 2.787485, 5.894942]]}}, {"material": "NaTaO₃", "is_an_ordered_model_of_an_alloy": false, "strains_along_the_cell_vectors_in_the_plane_percent": [0.0, 0.0], "principal_strains_in_the_plane_percent": [0.0, 0.0], "strain_along_the_growth_percent": 0.16, "mean_bonds_A": {"Ta–O": 1.981}, "mean_B_O_B_angles_degrees": {"in the plane": 156.8, "across the plane": 158.1}, "electronic_permittivity_r2scan": 4.75, "share_of_exact_exchange": 0.211, "orbitals_of_the_edges_r2scan": {"valence": {"O 2p": 0.992, "Ta 5d": 0.005}, "conduction": {"O 2p": 0.016, "Ta 5d": 0.984}}, "gap_eV": {"r²SCAN": 3.199, "HSE06": 4.18, "dielectric-dependent hybrid": 4.585, "that hybrid with spin–orbit coupling": 4.481}, "structure_before_relaxing_A": {"symbols": ["O", "O", "O", "O", "O", "O", "O", "O", "O", "O", "O", "O", "Ta", "Ta", "Ta", "Ta", "Na", "Na", "Na", "Na"], "cell": [[5.49, 0.0, 0.0], [0.0, 5.49, 0.0], [0.0, 0.0, 7.765]], "positions": [[1.23525, 1.50975, -0.194101], [3.98025, 1.23525, 0.194101], [1.50975, 4.25475, -0.194101], [4.25475, 3.98025, 0.194101], [0.274534, 0.0, 1.94125], [2.470466, 2.745, 1.94125], [1.23525, 1.50975, 4.076601], [3.98025, 1.23525, 3.688399], [1.50975, 4.25475, 4.076601], [4.25475, 3.98025, 3.688399], [-0.274534, 0.0, 5.82375], [3.019534, 2.745, 5.82375], [0.0, 0.0, 0.0], [2.745, 2.745, 0.0], [0.0, 0.0, 3.8825], [2.745, 2.745, 3.8825], [2.745, 0.0, 1.94125], [0.0, 2.745, 1.94125], [2.745, 0.0, 5.82375], [0.0, 2.745, 5.82375]]}, "structure_after_relaxing_A": {"symbols": ["O", "O", "O", "O", "O", "O", "O", "O", "O", "O", "O", "O", "Ta", "Ta", "Ta", "Ta", "Na", "Na", "Na", "Na"], "cell": [[5.49, 0.0, 0.0], [0.0, 5.49, 0.0], [0.0, 0.0, 7.777062]], "positions": [[1.161782, 1.581372, 7.510823], [3.906782, 1.163628, 0.266239], [1.583218, 4.326372, 7.510823], [4.328218, 3.908628, 0.266239], [0.368506, 0.07381, 1.944266], [2.376494, 2.81881, 1.944266], [1.161782, 1.581372, 4.15477], [3.906782, 1.163628, 3.622292], [1.583218, 4.326372, 4.15477], [4.328218, 3.908628, 3.622292], [5.121494, -0.07381, 5.832797], [3.113506, 2.67119, 5.832797], [0.0, 0.0, 0.0], [2.745, 2.745, 0.0], [0.0, 0.0, 3.888531], [2.745, 2.745, 3.888531], [2.760424, -0.127919, 1.944266], [-0.015424, 2.617081, 1.944266], [2.729576, 0.127919, 5.832797], [0.015424, 2.872919, 5.832797]]}}], "superlattice": {"thicknesses_A": {"Na₀.₅Ag₀.₅TaO₃": 21.6, "NaTaO₃": 25.3}, "atoms_held": [1, 3, 6, 8, 11, 14, 17, 20, 23, 26, 29, 31, 34, 36, 39, 42, 45, 48, 51, 53, 56, 59, 63, 66, 70, 73, 76, 79, 82, 85, 89, 92, 95, 98, 102, 105, 108, 111, 115, 118], "structure_before_relaxing_A": {"symbols": ["O", "O", "O", "O", "O", "O", "O", "O", "O", "O", "O", "O", "O", "O", "O", "O", "O", "O", "O", "O", "O", "O", "O", "O", "O", "O", "O", "O", "O", "O", "O", "O", "O", "Ta", "Ta", "Ta", "Ta", "Ta", "Ta", "Ta", "Ta", "Ta", "Ta", "Ta", "Na", "Na", "Na", "Ag", "Ag", "Ag", "Na", "Na", "Ag", "Ag", "Ag", "O", "O", "O", "O", "O", "O", "O", "O", "O", "O", "O", "O", "O", "O", "O", "O", "O", "O", "O", "O", "O", "O", "O", "O", "O", "O", "O", "O", "O", "O", "O", "O", "O", "O", "O", "O", "O", "O", "O", "Ta", "Ta", "Ta", "Ta", "Ta", "Ta", "Ta", "Ta", "Ta", "Ta", "Ta", "Ta", "Ta", "Na", "Na", "Na", "Na", "Na", "Na", "Na", "Na", "Na", "Na", "Na", "Na", "Na"], "cell": [[5.49, 0.0, 0.0], [0.0, 5.49, 0.0], [0.0, 0.0, 46.890237]], "positions": [[1.179635, 1.565324, 46.572687], [1.179635, 1.565324, 7.542372], [1.179635, 1.565324, 15.402294], [3.872888, 1.12791, 7.864], [3.872888, 1.12791, 15.723922], [1.617112, 4.36209, 46.886159], [1.617112, 4.36209, 7.855844], [1.617112, 4.36209, 15.715766], [4.310365, 3.924676, 8.177472], [4.310365, 3.924676, 16.037394], [0.192915, 0.243491, 1.964981], [0.192915, 0.243491, 9.824903], [0.192915, 0.243491, 17.684825], [2.497017, 2.559264, 1.964981], [2.497017, 2.559264, 9.824903], [2.497017, 2.559264, 17.684825], [1.179635, 1.565324, 4.247511], [1.179635, 1.565324, 12.107433], [1.179635, 1.565324, 19.967355], [3.872888, 1.12791, 3.925883], [3.872888, 1.12791, 11.785805], [3.872888, 1.12791, 19.645727], [1.617112, 4.36209, 3.934039], [1.617112, 4.36209, 11.793961], [1.617112, 4.36209, 19.653883], [4.310365, 3.924676, 3.612411], [4.310365, 3.924676, 11.472333], [4.310365, 3.924676, 19.332255], [5.297085, 5.246509, 5.894942], [5.297085, 5.246509, 13.754864], [2.992983, 2.930736, 5.894942], [2.992983, 2.930736, 13.754864], [2.992983, 2.930736, 21.614786], [0.0, 0.0, -0.0], [0.0, 0.0, 7.859922], [0.0, 0.0, 15.719844], [2.745, 2.745, 7.859922], [2.745, 2.745, 15.719844], [0.0, 0.0, 3.929961], [0.0, 0.0, 11.789883], [0.0, 0.0, 19.649805], [2.745, 2.745, 3.929961], [2.745, 2.745, 11.789883], [2.745, 2.745, 19.649805], [2.76645, 5.466207, 1.964981], [2.76645, 5.466207, 9.824903], [2.76645, 5.466207, 17.684825], [0.040771, 2.702515, 1.964981], [0.040771, 2.702515, 9.824903], [0.040771, 2.702515, 17.684825], [2.72355, 0.023793, 5.894942], [2.72355, 0.023793, 13.754864], [5.449229, 2.787485, 5.894942], [5.449229, 2.787485, 13.754864], [5.449229, 2.787485, 21.614786], [1.161782, 1.581372, 23.292812], [1.161782, 1.581372, 31.069874], [1.161782, 1.581372, 38.846936], [3.906782, 1.163628, 23.82529], [3.906782, 1.163628, 31.602352], [3.906782, 1.163628, 39.379414], [3.906782, 1.163628, 0.266239], [1.583218, 4.326372, 23.292812], [1.583218, 4.326372, 31.069874], [1.583218, 4.326372, 38.846936], [4.328218, 3.908628, 23.82529], [4.328218, 3.908628, 31.602352], [4.328218, 3.908628, 39.379414], [4.328218, 3.908628, 0.266239], [0.368506, 0.07381, 25.503317], [0.368506, 0.07381, 33.280379], [0.368506, 0.07381, 41.057441], [2.376494, 2.81881, 25.503317], [2.376494, 2.81881, 33.280379], [2.376494, 2.81881, 41.057441], [1.161782, 1.581372, 27.713821], [1.161782, 1.581372, 35.490883], [1.161782, 1.581372, 43.267945], [3.906782, 1.163628, 27.181343], [3.906782, 1.163628, 34.958405], [3.906782, 1.163628, 42.735467], [1.583218, 4.326372, 27.713821], [1.583218, 4.326372, 35.490883], [1.583218, 4.326372, 43.267945], [4.328218, 3.908628, 27.181343], [4.328218, 3.908628, 34.958405], [4.328218, 3.908628, 42.735467], [5.121494, 5.41619, 21.614786], [5.121494, 5.41619, 29.391848], [5.121494, 5.41619, 37.16891], [5.121494, 5.41619, 44.945972], [3.113506, 2.67119, 29.391848], [3.113506, 2.67119, 37.16891], [3.113506, 2.67119, 44.945972], [0.0, 0.0, 23.559051], [0.0, 0.0, 31.336113], [0.0, 0.0, 39.113175], [2.745, 2.745, 23.559051], [2.745, 2.745, 31.336113], [2.745, 2.745, 39.113175], [2.745, 2.745, -0.0], [0.0, 0.0, 27.447582], [0.0, 0.0, 35.224644], [0.0, 0.0, 43.001706], [2.745, 2.745, 27.447582], [2.745, 2.745, 35.224644], [2.745, 2.745, 43.001706], [2.760424, 5.362081, 25.503317], [2.760424, 5.362081, 33.280379], [2.760424, 5.362081, 41.057441], [5.474576, 2.617081, 25.503317], [5.474576, 2.617081, 33.280379], [5.474576, 2.617081, 41.057441], [2.729576, 0.127919, 21.614786], [2.729576, 0.127919, 29.391848], [2.729576, 0.127919, 37.16891], [2.729576, 0.127919, 44.945972], [0.015424, 2.872919, 29.391848], [0.015424, 2.872919, 37.16891], [0.015424, 2.872919, 44.945972]]}, "structure_after_relaxing_A": {"symbols": ["O", "O", "O", "O", "O", "O", "O", "O", "O", "O", "O", "O", "O", "O", "O", "O", "O", "O", "O", "O", "O", "O", "O", "O", "O", "O", "O", "O", "O", "O", "O", "O", "O", "Ta", "Ta", "Ta", "Ta", "Ta", "Ta", "Ta", "Ta", "Ta", "Ta", "Ta", "Na", "Na", "Na", "Ag", "Ag", "Ag", "Na", "Na", "Ag", "Ag", "Ag", "O", "O", "O", "O", "O", "O", "O", "O", "O", "O", "O", "O", "O", "O", "O", "O", "O", "O", "O", "O", "O", "O", "O", "O", "O", "O", "O", "O", "O", "O", "O", "O", "O", "O", "O", "O", "O", "O", "O", "Ta", "Ta", "Ta", "Ta", "Ta", "Ta", "Ta", "Ta", "Ta", "Ta", "Ta", "Ta", "Ta", "Na", "Na", "Na", "Na", "Na", "Na", "Na", "Na", "Na", "Na", "Na", "Na", "Na"], "cell": [[5.49, 0.0, 0.0], [0.0, 5.49, 0.0], [0.0, 0.0, 46.890237]], "positions": [[1.160495, 1.566769, 46.562866], [1.179635, 1.565324, 7.542372], [1.183164, 1.567474, 15.399599], [3.872888, 1.12791, 7.864], [3.883854, 1.138253, 15.75173], [1.572215, 4.317924, 46.712131], [1.617112, 4.36209, 7.855844], [1.627256, 4.371274, 15.682303], [4.310365, 3.924676, 8.177472], [4.312584, 3.928743, 16.037352], [0.283185, 0.173225, 1.965042], [0.192915, 0.243491, 9.824903], [0.24361, 0.205711, 17.682475], [2.446986, 2.67263, 1.969573], [2.497017, 2.559264, 9.824903], [2.460698, 2.611848, 17.67803], [1.188178, 1.576826, 4.239654], [1.179635, 1.565324, 12.107433], [1.175683, 1.551197, 19.958718], [3.89232, 1.15125, 3.859469], [3.872888, 1.12791, 11.785805], [3.862255, 1.115062, 19.539824], [1.634315, 4.382007, 4.009106], [1.617112, 4.36209, 11.793961], [1.598912, 4.339713, 19.738582], [4.318518, 3.937868, 3.61605], [4.310365, 3.924676, 11.472333], [4.30098, 3.917924, 19.333088], [5.275238, 5.269053, 5.893988], [5.297085, 5.246509, 13.754864], [3.012035, 2.906547, 5.897504], [2.992983, 2.930736, 13.754864], [3.053903, 2.801795, 21.601781], [-0.010559, 0.05678, -0.000165], [0.0, 0.0, 7.859922], [0.004374, -0.008709, 15.720622], [2.745, 2.745, 7.859922], [2.739195, 2.745021, 15.715413], [0.010064, 0.002311, 3.928877], [0.0, 0.0, 11.789883], [-0.009182, -0.005696, 19.644567], [2.74429, 2.759657, 3.931834], [2.745, 2.745, 11.789883], [2.743073, 2.730227, 19.641529], [2.749912, 5.44821, 1.99062], [2.76645, 5.466207, 9.824903], [2.75377, 5.438378, 17.673317], [0.022344, 2.698011, 1.958218], [0.040771, 2.702515, 9.824903], [0.02142, 2.681708, 17.681226], [2.736682, 0.040689, 5.900653], [2.72355, 0.023793, 13.754864], [5.457613, 2.796564, 5.894536], [5.449229, 2.787485, 13.754864], [5.470889, 2.793969, 21.613187], [1.169561, 1.588061, 23.304382], [1.161782, 1.581372, 31.069874], [1.160741, 1.58327, 38.842857], [3.919611, 1.174228, 23.760136], [3.906782, 1.163628, 31.602352], [3.903967, 1.162605, 39.376108], [3.847848, 1.107327, 0.162809], [1.637612, 4.377934, 23.39148], [1.583218, 4.326372, 31.069874], [1.582644, 4.327207, 38.852194], [4.325988, 3.925621, 23.897044], [4.328218, 3.908628, 31.602352], [4.328585, 3.90928, 39.379914], [4.322721, 3.898063, 0.263164], [0.350189, 0.115967, 25.509707], [0.368506, 0.07381, 33.280379], [0.363673, 0.088045, 41.05696], [2.382641, 2.774794, 25.507008], [2.376494, 2.81881, 33.280379], [2.379439, 2.808061, 41.057427], [1.156662, 1.5796, 27.732151], [1.161782, 1.581372, 35.490883], [1.159743, 1.591963, 43.274903], [3.897563, 1.152546, 27.198821], [3.906782, 1.163628, 34.958405], [3.9059, 1.16678, 42.765217], [1.582266, 4.322947, 27.696682], [1.583218, 4.326372, 35.490883], [1.595771, 4.342479, 43.2463], [4.327573, 3.902211, 27.177722], [4.328218, 3.908628, 34.958405], [4.334845, 3.910433, 42.722126], [5.191434, 5.327082, 21.605652], [5.121045, 5.407369, 29.394319], [5.121494, 5.41619, 37.16891], [5.148832, 5.368977, 44.946026], [3.114418, 2.677122, 29.393944], [3.113506, 2.67119, 37.16891], [3.099447, 2.723738, 44.949236], [0.01047, -0.056038, 23.56775], [0.0, 0.0, 31.336113], [-0.000364, 0.004885, 39.112758], [2.738275, 2.717124, 23.56641], [2.745, 2.745, 31.336113], [2.746559, 2.747892, 39.112359], [2.753167, 2.772498, 0.002243], [-0.00136, -0.010719, 27.450896], [0.0, 0.0, 35.224644], [0.00217, 0.010919, 43.002391], [2.742841, 2.729702, 27.452101], [2.745, 2.745, 35.224644], [2.746593, 2.760593, 43.000804], [2.763932, 5.353147, 25.491194], [2.760424, 5.362081, 33.280379], [2.759814, 5.373845, 41.064095], [5.474636, 2.583765, 25.518018], [5.474576, 2.617081, 33.280379], [5.480018, 2.625073, 41.053785], [2.739507, 0.052124, 21.579413], [2.729211, 0.119488, 29.388563], [2.729576, 0.127919, 37.16891], [2.727914, 0.133769, 44.964849], [0.012047, 2.869079, 29.398148], [0.015424, 2.872919, 37.16891], [0.012225, 2.904636, 44.937564]]}}, "run_times": ["r²SCAN relaxation of a strained layer in the DFT code, 4 runs (20 atoms): 27 to 94 s each on 16 vCPUs (AMD EPYC, Intel Xeon).", "r²SCAN bands and permittivity of a strained layer in the DFT code, 2 runs (20 atoms): 55 to 192 s each on 16 vCPUs (AMD EPYC, Intel Xeon).", "r²SCAN, HSE06, dielectric-dependent hybrid and spin–orbit levels of a strained layer in the DFT code, 2 runs (20 atoms): 72 to 215 s each on 16 vCPUs (AMD EPYC, Intel Xeon).", "r²SCAN relaxation of the superlattice (120 atoms): 273 s on 16 vCPUs (AMD EPYC)."]}